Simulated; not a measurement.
{"formula": "SrCaCu", "space_group": "Immm", "property": "Bader charges", "method": {"name": "r²SCAN, with Bader's analysis of the density", "program": "our DFT code", "known_error": "In our tests on over 100 crystals, our DFT code's and VASP's mean charges of an element differed by 0.01 e in the median, and by about 0.3 e at most, in perchlorates, where our DFT code's match a calculation with all the electrons."}, "notes": ["A Bader charge is not an oxidation state: in a salt it's usually smaller, and in an alloy it also counts how the atoms share the space.", "Our own script averages the atoms' charges, and gives any maximum of the density on a bond between two like atoms of a non-metal or metalloid to those atoms.", "Electrons between the atoms, as in an electride, count as an atom's unless the density has a maximum there."], "structure": {"cell": {"a": 4.136, "b": 7.445, "c": 13.365}, "sites": [["Sr", "4i", 0, 0, 0.2741], ["Ca", "4g", 0, 0.2402, 0], ["Cu", "4j", 0.5, 0, 0.0913]], "relaxed_in": "r²SCAN", "starting_structure": "a calculated one from the Alexandria database"}, "values": {"mean_charges_e": {"Sr": 1.08, "Ca": 0.67, "Cu": -1.75}, "mean_basin_volumes_Å3": {"Sr": 29.0, "Ca": 31.1, "Cu": 42.8}}, "ground_state": {"method": "r²SCAN", "program": "our DFT code", "energy_above_hull_meV_per_atom": 62, "magnetic_order": "none"}, "notes_on_the_results": {"notes": ["The remaining notes are on the crystal's structure and ground state.", "Another structure of this formula, one from Alexandria in space group Cmcm, lies 46 meV per atom below the crystal."]}, "run_times": {"this_property": ["Our DFT code, r²SCAN single point with Bader charges (6 atoms, 480 k-points): 28 s on 4 vCPUs (Intel Xeon)."]}}